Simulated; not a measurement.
{"formula": "WSeS", "space_group": "P-3m1", "property": "surface energy and band edges", "of": {"face": "(0 0 0 1)", "termination": "Se, with W at 1.69 Å, Se at 3.38 Å and S at 6.56 Å beneath it as cut"}, "method": {"name": "r²SCAN+rVV10 on a slab, with HSE06 for the band edges that are marked so", "program": "dft", "known_error": "In our tests on ten faces, ionisation energies were on average 0.4 eV off in HSE06 and 0.8 in r²SCAN, and up to 1.1 and 1.7 too low (MgO), and seven faces' affinities 0.3 and 0.4 eV off on average, and up to 0.9 and 1.2; the surface energy is untested."}, "notes": ["Layers, chains or molecules can stay where the learned potential left them, with forces under the limit, so the outer atoms' moves are unsure.", "The cut breaks no bond between nearest neighbours.", "The slab is bare and stoichiometric. A learned potential (PET-OMat) chose its cut and starting positions, from which r²SCAN+rVV10 relaxed it, with its middle held. A reconstruction may have been missed.", "The remaining notes are on the crystal's structure and ground state.", "With spin–orbit coupling a gap in r²SCAN+rVV10 is usually too narrow, so it needn't be nearer the real one than the gap without."], "caution": "The crystal's structure or ground state is in some doubt; see the notes after the results.", "structure": {"cell": {"a": 3.232, "c": 25.659}, "sites": [["W", "2d", "1/3", "2/3", 0.1207], ["W", "2d", "1/3", "2/3", 0.6293], ["Se", "2d", "1/3", "2/3", 0.3048], ["Se", "2d", "1/3", "2/3", 0.4365], ["S", "2d", "1/3", "2/3", 0.8191], ["S", "2d", "1/3", "2/3", 0.9393]], "relaxed_in": "r²SCAN+rVV10", "starting_structure": "a calculated one from the Alexandria database", "slab": {"atoms": 24, "thickness_A": 51.3, "surface_cell": {"a": 3.23, "b": 3.23, "gamma": 120.0}}}, "values": {"surface_energy_J_per_m2": 0.21, "cleavage_energy_meV_per_A2": 25.7, "ionisation_energy_eV": 5.14, "electron_affinity_eV": 4.3, "ionisation_energy_hse06_eV": 5.32, "electron_affinity_hse06_eV": 4.14, "gap_at_face_eV": 0.85, "tensile_surface_stress_averaged_over_directions_N_per_m": 0.0, "outer_atoms_move_out_from_slab_middle_A": {"Se": 0.01}}, "ground_state": {"method": "r²SCAN+rVV10", "program": "dft", "energy_above_hull_meV_per_atom": 13, "magnetic_order": "none"}, "notes_on_the_results": {"notes": ["The values leave out spin–orbit coupling, which takes the crystal's gap from 0.85 to 0.74 eV, and can move both band edges.", "Another cut of this face gives 0.19 J/m².", "The remaining notes are on the crystal's structure and ground state.", "At its size, the gap in r²SCAN+rVV10 is typically 20 to 40% too narrow, by our tests, and can be under half the real one."]}, "run_times": {"this_property": ["The learned potential PET-OMat, first guess at the structure, which DFT may not use (12 atoms): 13 s on 4 vCPUs (Intel Xeon).", "The learned potential PET-OMat, screening and relaxations of candidate slabs (at most 128 atoms, 15 faces): 6.9 min on 16 vCPUs (AMD EPYC).", "r²SCAN+rVV10 relaxation in a fixed cell, 4 runs (49 k-points, cell with vacuum): from 5 s (12 atoms, 3 steps) to 11 s (24 atoms, 2 steps) on 16 vCPUs (AMD EPYC), summing to 32 s.", "r²SCAN+rVV10 single point, 5 runs (12 atoms): from 7 s (25 k-points, cell with vacuum) to 13 s (81 k-points, cell with vacuum) on 4 vCPUs (AMD EPYC), summing to 51 s.", "r²SCAN+rVV10 single point, 2 runs (24 atoms, 81 k-points, cell with vacuum): 11 to 14 s each on 16 vCPUs (AMD EPYC).", "r²SCAN+rVV10 single point with band energies, 2 runs (24 atoms, 81 k-points, bands at 19 k-points, cell with vacuum): 14 to 16 s each on 16 vCPUs (AMD EPYC).", "r²SCAN+rVV10 single point with band energies (12 atoms, 144 k-points, bands at 1 k-point): 12 s on 4 vCPUs (AMD EPYC).", "HSE06 single point with band energies (12 atoms, 144 k-points, bands at 1 k-point): 57 s on 16 vCPUs (AMD EPYC).", "HSE06 single point, 3 runs (12 atoms): from 23 s (25 k-points, cell with vacuum) to 82 s (144 k-points) on 16 vCPUs (AMD EPYC), summing to 2.1 min.", "Together these used 3.1 vCPU-hours.", "These runs were for 2 cuts of its faces together."]}}